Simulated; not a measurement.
{"formula": "BaAgInTe3", "space_group": "P2_1/m", "property": "large polarons", "method": {"name": "r²SCAN+rVV10, by Fröhlich's model and Feynman's solution of it, from the band masses, the Born charges and the vibrations at Γ, with the response to a field in r²SCAN", "program": "dft", "known_error": "In our tests on six simple semiconductors and halides, the electrons' coupling lay within 20% of the value that follows from measurements in five (listed by Devreese, arXiv:cond-mat/0004497) and was half of it in CuCl (whose measured phonon we took from memory), and holes, edges of d or f bands and compounds of Pb, Bi or Po weren't tested."}, "notes": ["Spin–orbit coupling is left out. Where an edge is made of the levels of In or Te, other than s levels, it can change that carrier's mass severalfold, and the other values change with the mass.", "Masses are in electron masses, at the polar phonons' energy from each band edge, and α is the Fröhlich coupling. The model leaves out short-range forces, which can trap a carrier whatever its α.", "The remaining notes are on the crystal's structure and ground state.", "r²SCAN+rVV10 puts Cu's and Ag's filled d levels too high, so such a compound's gap is typically 0.6 to 1.1 eV too narrow, and can close.", "With spin–orbit coupling a gap in r²SCAN+rVV10 is usually too narrow, so it needn't be nearer the real one than the gap without."], "caution": "Some of these results are doubtful; see the notes after them.", "values": {"electron_frohlich_coupling": 0.635, "electron_polaron_binding_meV": 10, "electron_polaron_mass_m_e": 0.19, "hole_frohlich_coupling": 1.23, "hole_polaron_binding_meV": 20, "hole_polaron_mass_m_e": 0.62, "mean_longitudinal_polar_phonon_meV": 16}, "structure": {"cell": {"a": 8.819, "b": 4.626, "c": 10.461, "beta": 98.12}, "sites": [["Ag", "2e", 0.086, 0.25, 0.4691], ["Ba", "2e", 0.3681, 0.25, 0.2303], ["In", "2e", 0.2154, 0.25, 0.805], ["Te", "2e", 0.3929, 0.25, 0.6085], ["Te", "2e", 0.697, 0.25, 0.0396], ["Te", "2e", 0.9113, 0.25, 0.6885]], "relaxed_in": "r²SCAN+rVV10", "starting_structure": "a calculated one from the Alexandria database"}, "ground_state": {"method": "r²SCAN+rVV10", "program": "dft", "energy_above_hull_meV_per_atom": 56, "magnetic_order": "none"}, "notes_on_the_results": {"notes": ["ε∞ is 7.99 and ε₀ is 13.2, and 1/ε∞ − 1/ε₀, as a mean over directions, is 0.0496. The longitudinal polar modes that screen most lie between 9 and 23 meV.", "Electrons, at Γ: the conductivity mass is 0.17, and α uses ⟨√m⟩² = 0.18. Summed over the polar modes, α is 0.63, and with a mean phonon of 16 meV the length √(ħ/2mω) is 36.3 Å. The polaron is bound by 10.2 meV, and its mass is 0.19.", "Holes, at Γ: the conductivity mass is 0.42, and α uses ⟨√m⟩² = 0.67. Summed over the polar modes, α is 1.23, and with a mean phonon of 16 meV the length √(ħ/2mω) is 19.2 Å. The polaron is bound by 19.6 meV, and its mass is 0.62. With the band's anisotropy, the coupling is taken to add to the polaron's mass as α = 1.99 would in a round band. By direction and band, the masses run from about 0.15 to 5.5 or more, so one mass stands for them only roughly.", "With so narrow a calculated gap, ε∞ and a light band's mass can be far off, and the polarons' values with them."]}, "run_times": {"this_property": ["r²SCAN+rVV10 finite-difference Γ-point phonons with their ground state (12 atoms, 96 k-points): 4.1 min on 16 vCPUs (Intel Xeon).", "r²SCAN DFPT permittivity and Born charges with their ground state (12 atoms, 96 k-points, further k-points of its own for the field's response): 3.8 min on 16 vCPUs (Intel Xeon).", "r²SCAN+rVV10 single point with band energies (12 atoms, 60 k-points, bands at 105 k-points): 27 s on 16 vCPUs (Intel Xeon).", "Together these used 2.2 vCPU-hours."]}}